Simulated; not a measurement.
{"material": "amorphous SiO₂/largely crystalline HfO₂ with an oxide layer of 75% Ga and 25% La", "family": "dipole layers between amorphous silica and largely crystalline hafnia", "design": {"dopant": "Ga", "codopant": "La", "share": 25}, "added_cations_1e14_per_cm2": {"Ga": 5.44, "La": 1.81}, "method": "Learned potentials made this structure. NEP89 quenched the two films, and PET-MAD relaxed them, and then, with every mass set to 25 u, melted the middle of the stack at 5000 K, held it at 3200 K for 4.5 ps, cooled it to 1400 K in 9 ps and then to 100 K, and relaxed it. r²SCAN at 500 eV (PAW, Γ point, dipole correction) then relaxed it for up to 12 steps, towards 0.12 eV/Å. Atoms tagged 0 stayed where the potentials put them, and those tagged 2 moved as one body. The undoped stacks' and crystalline oxides' values were calculated beforehand in the DFT code, with the same PAW files. A threshold shift is the vacuum step of a blank, which is the same stack with a layer of HfO₂, less this stack's.", "check_against_measurements": "This method missed its check: for six elements, differences between mean shifts were 0.32 V off, where 0.25 was allowed and predicting no change gives 0.44. That supports a large change's direction, and not its size. The other quantities are unchecked. No measured shift was compared for Ga.", "limits": "There is no silicon channel, gate metal or fixed charge, and the layer was put at the interface by hand. The potentials have no explicit long-range electrostatics. PET-MAD's energies favour large dipoles more than r²SCAN's do, so it probably exaggerates differences between layers. The slab's free faces can set its gap. The melt's height is fixed by an assumed volume for each oxide, which the added thickness mostly repeats.", "note": "This is one small glass. Its step scatters from glass to glass by 0.6 to 1.2 V, depending on the layer, so only the mean of many is a prediction. A state's shares are as the DFT code divides it among the atoms, and another division would give other shares.", "zero_of_the_shifts": "The blank only adds HfO₂ to HfO₂, which should shift nothing, yet its vacuum step lies 0.26 ± 0.05 V from that of the stack with no layer, for an unknown cause. So the zero of these shifts is unsure by about that much, and those from the blank were mostly more negative than the measured ones. This layer's mean shift is negative from the blank and positive from the stack with no layer, so the calculation doesn't show which way it moves a threshold.", "threshold_shift_of_all_cells_V": {"mean": -0.151, "standard_error": 0.07, "cells": 128, "mean_from_the_stack_with_no_layer": 0.114}, "r2SCAN": {"vacuum_step_hafnia_less_silica_eV": -1.752, "slab_gap_eV": 4.161, "highest_filled_state_shares": {"Si": 0.01, "O": 0.93, "Hf": 0.03, "Ga": 0.01, "La": 0.02}, "lowest_empty_state_shares": {"Si": 0.07, "O": 0.57, "Hf": 0.03, "Ga": 0.32, "La": 0.01}, "threshold_shift_V": -0.552, "largest_force_left_eV_per_angstrom": 0.104, "dopants": {"Ga": {"effective_coordination_number": 3.93, "oxygen_bond_angstrom": 1.853, "share_of_its_oxygens_on_Si": 0.59, "share_of_its_oxygens_on_Hf": 0.29}, "La": {"effective_coordination_number": 4.69, "oxygen_bond_angstrom": 2.398, "share_of_its_oxygens_on_Si": 0.18, "share_of_its_oxygens_on_Hf": 0.91}}, "Si_O_Si_bridges": 40, "oxygens_on_one_Si": 18, "O_O_bonds": 0}, "structure_from_the_learned_potentials": {"cell_angstrom": [10.5, 10.5, 29.0], "elements": "Si O Si Si Si O O Si O O Si O O O O O Si O Si O O O O Si O Si Si O O O O Si O O O Si Si Si O O O Si Si Si Si O Si O O O O O O Si O O Si O O O O O O O O O Si O O Si O O Hf Hf O O O O Hf O Hf O O O O O O O Hf O O O O Hf Hf O O O Hf Hf O O Hf Hf O O O Hf O O O O O O O Hf Hf O Hf O O O O O O O O Hf O Hf O Hf Hf O O Hf O Hf O Hf O Hf Hf O Ga O O La Ga O Ga Ga Ga O O O O O O O O Ga La O", "tags": "00010100000110000111010101100011010000111011011010101100001101001110101121222121112211121121222212212221221122112221221111221112121121122122111111111111111111111111", "positions_angstrom": [[4.517, 4.554, 6.267], [3.075, 4.313, 6.96], [4.161, 9.939, 6.284], [9.108, 6.809, 19.59], [8.043, 7.101, 6.35], [4.307, 0.968, 10.29], [4.951, 3.144, 5.61], [3.866, 0.668, 8.765], [1.1, 3.578, 8.627], [8.564, 9.489, 8.716], [5.426, 1.963, 6.627], [7.093, 10.448, 13.646], [6.12, 1.769, 11.981], [9.339, 2.092, 8.355], [1.422, 2.11, 6.52], [8.844, 5.83, 5.753], [1.598, 0.598, 7.1], [8.536, 4.72, 14.573], [2.979, 1.08, 13.254], [8.044, 9.382, 11.332], [9.036, 8.365, 6.412], [4.779, 3.675, 10.604], [6.899, 2.22, 7.193], [9.232, 3.271, 14.202], [2.257, 0.732, 8.579], [5.37, 5.142, 11.012], [9.224, 9.273, 10.221], [7.51, 6.721, 7.847], [4.508, 1.939, 7.981], [8.569, 0.456, 6.458], [2.108, 0.215, 12.122], [10.372, 6.717, 11.52], [5.689, 4.797, 7.374], [5.946, 5.532, 14.312], [2.621, 10.382, 6.065], [6.006, 6.187, 8.146], [9.541, 4.578, 6.469], [8.461, 1.982, 6.974], [4.28, 6.099, 11.885], [5.671, 6.027, 9.693], [9.979, 7.794, 10.348], [9.264, 9.726, 7.248], [4.727, 2.197, 11.292], [0.616, 0.76, 11.769], [1.624, 3.633, 7.074], [8.231, 2.334, 13.37], [6.778, 1.585, 13.453], [5.227, 0.574, 5.812], [6.693, 4.964, 11.864], [0.638, 4.596, 6.209], [0.9, 2.334, 11.406], [5.017, 7.252, 7.425], [10.357, 10.426, 10.581], [7.723, 9.1, 12.919], [9.304, 4.631, 8.102], [4.519, 5.859, 5.276], [5.155, 7.275, 5.799], [0.322, 10.137, 7.293], [10.0, 2.419, 15.354], [6.72, 7.777, 13.002], [6.736, 7.377, 5.415], [9.115, 6.206, 12.293], [4.384, 8.617, 5.378], [4.37, 9.854, 7.924], [2.335, 5.142, 13.819], [9.574, 3.718, 10.509], [0.238, 3.82, 11.634], [8.979, 3.137, 5.952], [4.101, 0.058, 13.735], [10.008, 3.449, 8.987], [2.069, 1.621, 14.511], [0.864, 5.354, 11.28], [3.702, 2.888, 22.204], [8.509, 5.786, 16.554], [8.945, 1.477, 21.719], [3.704, 1.516, 23.678], [1.955, 4.006, 21.902], [3.789, 7.988, 20.057], [0.203, 2.891, 22.199], [7.183, 2.238, 20.039], [3.73, 4.069, 18.421], [9.23, 7.455, 17.964], [5.451, 1.477, 21.718], [3.7, 6.775, 23.649], [8.599, 10.178, 18.684], [3.622, 5.571, 19.787], [3.432, 0.221, 19.349], [1.957, 9.262, 21.89], [5.471, 6.654, 19.62], [5.744, 4.798, 19.024], [7.203, 4.336, 23.722], [10.319, 4.884, 16.595], [3.699, 4.333, 23.724], [0.206, 8.146, 22.17], [5.451, 5.484, 23.288], [8.951, 4.003, 21.907], [9.665, 9.795, 16.33], [3.708, 9.572, 23.708], [8.955, 0.221, 23.296], [10.487, 9.293, 18.228], [5.45, 4.004, 21.912], [0.205, 4.336, 23.717], [7.205, 8.142, 22.174], [3.945, 9.071, 18.212], [0.202, 6.776, 23.642], [5.448, 6.731, 21.696], [3.639, 2.681, 20.027], [7.16, 3.564, 18.384], [5.46, 9.26, 21.893], [1.955, 6.735, 21.692], [10.376, 8.017, 20.029], [8.453, 5.245, 18.686], [7.2, 1.518, 23.68], [0.207, 9.573, 23.708], [0.204, 1.517, 23.669], [9.103, 1.302, 19.65], [3.707, 8.143, 22.172], [7.2, 6.776, 23.651], [0.146, 4.173, 18.448], [1.007, 7.585, 12.434], [7.037, 4.334, 16.567], [1.206, 0.452, 17.451], [8.947, 6.732, 21.693], [7.209, 9.573, 23.713], [1.905, 8.298, 18.222], [9.051, 2.679, 18.165], [0.23, 2.734, 20.076], [1.954, 5.484, 23.281], [5.409, 2.473, 18.06], [7.2, 2.89, 22.205], [4.088, 4.186, 16.377], [5.24, 1.238, 19.587], [8.952, 5.484, 23.283], [0.038, 5.704, 19.751], [0.324, 0.155, 19.792], [5.458, 0.222, 23.297], [1.958, 1.479, 21.717], [0.47, 0.615, 15.606], [8.955, 9.261, 21.891], [1.958, 0.222, 23.294], [1.898, 2.914, 18.024], [1.85, 1.423, 19.408], [1.929, 6.719, 19.521], [5.76, 10.109, 18.641], [5.629, 4.004, 15.363], [4.168, 9.381, 16.311], [10.353, 0.366, 13.173], [7.266, 9.098, 16.966], [5.167, 6.909, 13.426], [3.592, 7.706, 13.787], [2.559, 6.494, 12.741], [3.349, 9.264, 14.75], [7.617, 5.752, 13.232], [1.956, 5.306, 18.058], [7.469, 7.391, 19.95], [10.42, 3.789, 13.204], [5.957, 2.338, 14.628], [5.348, 7.597, 17.919], [9.046, 8.569, 13.671], [3.617, 2.349, 12.473], [1.469, 9.379, 14.832], [0.269, 9.014, 13.501], [1.844, 3.943, 15.441], [7.638, 7.283, 15.756]]}, "structure_after_r2SCAN": {"cell_angstrom": [10.5, 10.5, 29.0], "elements": "Si O Si Si Si O O Si O O Si O O O O O Si O Si O O O O Si O Si Si O O O O Si O O O Si Si Si O O O Si Si Si Si O Si O O O O O O Si O O Si O O O O O O O O O Si O O Si O O Hf Hf O O O O Hf O Hf O O O O O O O Hf O O O O Hf Hf O O O Hf Hf O O Hf Hf O O O Hf O O O O O O O Hf Hf O Hf O O O O O O O O Hf O Hf O Hf Hf O O Hf O Hf O Hf O Hf Hf O Ga O O La Ga O Ga Ga Ga O O O O O O O O Ga La O", "tags": "00010100000110000111010101100011010000111011011010101100001101001110101121222121112211121121222212212221221122112221221111221112121121122122111111111111111111111111", "positions_angstrom": [[4.517, 4.554, 6.267], [3.075, 4.313, 6.96], [4.161, 9.939, 6.284], [9.238, 6.514, 19.519], [8.043, 7.101, 6.35], [4.335, 0.894, 10.28], [4.951, 3.144, 5.61], [3.866, 0.668, 8.765], [1.1, 3.578, 8.627], [8.564, 9.489, 8.716], [5.426, 1.963, 6.627], [7.123, 10.285, 13.604], [6.192, 1.635, 11.927], [9.339, 2.092, 8.355], [1.422, 2.11, 6.52], [8.844, 5.83, 5.753], [1.598, 0.598, 7.1], [8.614, 4.501, 14.533], [3.049, 0.904, 13.201], [8.025, 9.241, 11.29], [9.036, 8.365, 6.412], [4.844, 3.568, 10.588], [6.899, 2.22, 7.193], [9.311, 3.056, 14.159], [2.257, 0.732, 8.579], [5.428, 5.038, 10.98], [9.222, 9.161, 10.2], [7.51, 6.721, 7.847], [4.508, 1.939, 7.981], [8.569, 0.456, 6.458], [2.163, 0.102, 12.044], [10.398, 6.586, 11.485], [5.689, 4.797, 7.374], [6.0, 5.328, 14.281], [2.621, 10.382, 6.065], [6.006, 6.187, 8.146], [9.541, 4.578, 6.469], [8.461, 1.982, 6.974], [4.324, 5.945, 11.867], [5.691, 5.977, 9.69], [9.95, 7.662, 10.322], [9.264, 9.726, 7.248], [4.79, 2.098, 11.284], [0.662, 0.632, 11.721], [1.624, 3.633, 7.074], [8.298, 2.143, 13.32], [6.838, 1.413, 13.397], [5.227, 0.574, 5.812], [6.76, 4.869, 11.821], [0.638, 4.596, 6.209], [0.923, 2.205, 11.325], [5.017, 7.252, 7.425], [10.381, 10.274, 10.57], [7.739, 8.939, 12.875], [9.304, 4.631, 8.102], [4.519, 5.859, 5.276], [5.155, 7.275, 5.799], [0.322, 10.137, 7.293], [10.075, 2.196, 15.308], [6.751, 7.618, 13.006], [6.736, 7.377, 5.415], [9.191, 6.045, 12.316], [4.384, 8.617, 5.378], [4.37, 9.854, 7.924], [2.338, 4.961, 13.718], [9.575, 3.644, 10.518], [0.282, 3.691, 11.603], [8.979, 3.137, 5.952], [4.155, -0.151, 13.652], [10.008, 3.449, 8.987], [2.152, 1.407, 14.486], [0.898, 5.226, 11.23], [3.827, 2.565, 22.148], [8.636, 5.509, 16.496], [9.07, 1.154, 21.663], [3.829, 1.193, 23.623], [2.08, 3.683, 21.846], [3.903, 7.699, 19.994], [0.328, 2.568, 22.144], [7.3, 1.951, 19.978], [3.856, 3.796, 18.372], [9.362, 7.165, 17.901], [5.575, 1.154, 21.662], [3.825, 6.452, 23.594], [8.721, 9.887, 18.649], [3.75, 5.286, 19.734], [3.551, -0.056, 19.284], [2.082, 8.939, 21.834], [5.584, 6.382, 19.561], [5.874, 4.55, 18.94], [7.327, 4.013, 23.667], [10.449, 4.61, 16.543], [3.824, 4.01, 23.669], [0.33, 7.823, 22.115], [5.575, 5.161, 23.232], [9.076, 3.68, 21.852], [9.774, 9.548, 16.29], [3.833, 9.249, 23.653], [9.08, -0.102, 23.24], [10.617, 9.018, 18.173], [5.575, 3.681, 21.857], [0.329, 4.013, 23.661], [7.33, 7.819, 22.119], [4.055, 8.803, 18.147], [0.326, 6.453, 23.586], [5.573, 6.408, 21.64], [3.758, 2.392, 19.971], [7.275, 3.292, 18.332], [5.584, 8.937, 21.838], [2.08, 6.412, 21.636], [10.49, 7.724, 19.967], [8.586, 4.95, 18.638], [7.324, 1.195, 23.624], [0.332, 9.25, 23.653], [0.329, 1.194, 23.614], [9.22, 1.012, 19.594], [3.831, 7.82, 22.116], [7.324, 6.453, 23.595], [0.274, 3.886, 18.392], [1.056, 7.455, 12.364], [7.153, 4.05, 16.516], [1.326, 0.19, 17.402], [9.071, 6.409, 21.637], [7.334, 9.25, 23.658], [2.019, 8.022, 18.174], [9.171, 2.389, 18.11], [0.358, 2.443, 20.015], [2.079, 5.161, 23.225], [5.518, 2.213, 18.008], [7.325, 2.566, 22.15], [4.19, 3.974, 16.336], [5.358, 0.961, 19.524], [9.077, 5.16, 23.227], [0.164, 5.416, 19.688], [0.448, -0.131, 19.732], [5.582, -0.102, 23.242], [2.083, 1.156, 21.661], [0.55, 0.398, 15.579], [9.08, 8.938, 21.835], [2.083, -0.101, 23.239], [2.019, 2.649, 17.955], [1.969, 1.141, 19.333], [2.054, 6.438, 19.46], [5.872, 9.848, 18.563], [5.724, 3.801, 15.324], [4.19, 9.158, 16.258], [10.433, 0.228, 13.141], [7.403, 8.814, 16.927], [5.212, 6.712, 13.411], [3.628, 7.486, 13.793], [2.595, 6.34, 12.686], [3.393, 9.078, 14.684], [7.682, 5.59, 13.231], [2.08, 5.04, 18.004], [7.604, 7.089, 19.882], [10.497, 3.596, 13.175], [6.013, 2.146, 14.573], [5.461, 7.334, 17.859], [9.088, 8.445, 13.596], [3.694, 2.209, 12.481], [1.519, 9.184, 14.76], [0.309, 8.872, 13.426], [1.968, 3.74, 15.371], [7.775, 6.994, 15.68]]}, "run_times": ["melt and quench of 2 cells with the learned potential PET-MAD, 64 runs (164 atoms): 2,254 to 5,695 s each on 4 vCPUs (AMD EPYC, Intel Xeon).", "r²SCAN relaxation, 128 runs (164 atoms): 129 to 1,368 s each on 16 vCPUs (AMD EPYC, Intel Xeon).", "HSE06 single point, 4 runs (164 atoms): 398 to 776 s each on 16 vCPUs (AMD EPYC)."]}